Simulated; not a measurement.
{"film": "amorphous Ga₂O₃", "defect": "an added O₂ molecule", "series": "O₂ molecules in amorphous Ga₂O₃, from site to site", "method": "Plane-wave PAW DFT in our DFT code, at the one k-point (¼, ¼, ¼) and at the film's own fixed lattice. r²SCAN found the structures, with the middle of a smooth cutoff at 330 eV in the searches and then at 540 eV. HSE06, DD-PBE0 and HISS are single points at those structures, at 510 eV. DD-PBE0 has 1/ε∞ = 0.307 of exact exchange, by the film's calculated ε∞, and HISS is a double range-separated hybrid. An even number of electrons was relaxed without spin, and then tested for a lower magnetic state in r²SCAN, but not in the hybrids. \"HSE06, relaxed\" is no single point, but has each structure converged again in HSE06. At each charge DFT relaxed starting structures about the site. Where a first round of those gave a form of the wanted sort, with an even number of electrons, a learned potential proposed more. The lowest form of that sort was taken, which needn't be the lowest in the cell. Where hops were searched, it then settled, step by step, into any lower minimum that it reaches with its charge kept, either over less than 0.2 eV or, if that minimum is no hop away, by a way no higher than its lowest hop. The film wasn't annealed about it. The two added O stay bonded: as a molecule at 0, a superoxide at −1 and a peroxide at −2. Unlike other even forms, the molecule was relaxed with spin, as a triplet, and has to keep at least 1.4 of its spin of 2 on its own atoms. Two separate added O may lie lower, and so may the charge −4, as two oxide ions. The first starts lay within about 3.5 Å of the chosen O, and were followed wherever they relaxed to. No dispersion correction was added, which would lower a molecule's energy in the film. Its turning and rattling are treated as harmonic vibrations, which is crude in a wide void. A formation energy has the Fermi level at the same method's conduction edge, counts O from ½O₂ at rest, and has Kumagai and Oba's correction for a charge's images. A level (q/q′) is the Fermi level at which those charges' lowest forms tie. Unless they say otherwise, levels are counted from the same method's conduction edge in the perfect cell, with its atoms at rest, so a positive one is in the band. The valence edge is that cell's highest filled level, and a level under it means that the holes would rather be in the band. Two charges' forms may lie at different places, and what is calculated from both then includes the energy of that move. The edges are from a 2×2×2 mesh through Γ. Electrons that spread over more than a quarter of the atoms are the band's, and give no value. Atoms' charges and spins, lengths and harmonic wavenumbers are r²SCAN's, the last with all but the defect's own atoms held. A free energy adds the ideal gases, those atoms' modes and an O₂'s spin states, less the chosen O's three modes for each O of the film that those atoms include or replace, and no other change in the film's vibrations or edges. To see whether the glass itself had relaxed, each of r²SCAN's forms was undone and relaxed, which can miss a gain. A form one hop away wasn't, and may include one. It's the end of a hop that was recorded, and others may end lower. In, Ga and Zn count as bonded to O, F or N within 2.65, 2.35 and 2.5 Å, and to Cl within 0.35 more. Two anions are bonded within 2.1 Å, or 2.3 with Cl. A metal's count of O leaves out an added O₂. Its bond to O is broken or made if it passes that length by 0.15 Å on both sides. Coordinates are in Å from the middle of the defect's anions, or from the O that has most of a lone hole, as are a form's distances to the chosen site and to other forms. The film's change leaves out any atom that is added or taken out, with its bonds.", "film's_making": "The film is modelled by 8 cubic, periodic and stoichiometric cells of 180 atoms, with no surface and no hydrogen of their own. A learned potential cooled each from a melt, at 10 K/ps from 1,900 to 700 K, at no pressure. r²SCAN relaxed the cells to zero pressure, though a cube keeps a shear stress of about 1 GPa, and aged them: it put a vacancy (neutral, and +2) or a proton at each O, or a hydride beside each metal atom, relaxed, undid that and relaxed again, and kept any form that was over 0.04 eV lower with no O–O or metal–metal bond. A wider search can still find lower ones. A sputtered or ALD film isn't made so, and its structure may differ.", "known_errors": "At 30 sites of ten such defects in three compositions, r²SCAN's search was repeated with up to twice the starts and other random shakes. Of their 55 forms, 51 kept their energy within 0.05 eV. The other four differed by 0.3 to 0.5 eV (20 to 35% of r²SCAN's mean gap), two each way, so a search can miss a lower form. In cells four times as large, relaxed again in r²SCAN at the lower cutoff and with no new search, 55 formation energies moved by 0.13 eV, and 39 levels by 0.12 (root mean squares; both about 9% of that gap). Those of charged added O, of two holes and of two trapped electrons moved by up to 0.5. At the same structures, 16 r²SCAN levels differed in VASP by 0.04 eV, and 47 formation energies by 0.08 (root mean squares; 3 and 6% of that gap). From each method's conduction edge, 27 two-electron levels of added O, and of N, F or Cl in an O's place, lay on average 0.60 eV higher in r²SCAN than in the RPA with G₀W₀'s edge, and 0.42 higher in HSE06 (20 and 14% of G₀W₀'s gap). DD-PBE0's and HISS's differed from the RPA's by 2 and 4% of it (root mean squares).", "lab_check": "No energy or level of this defect in an amorphous film was compared with a measurement, so those and their trends with composition are unchecked. We found no sound measured energy of a peroxide of In, Ga or Zn. In crystals, the enthalpies of making Li₂O₂, SrO₂ and BaO₂ from their metals' oxides and O₂ were compared with measured ones, at 298 K and with r²SCAN's harmonic modes. HSE06's were too high by 0.29 eV for each added O (a root mean square; 49% of their size), which misses our bar of 0.2 eV, DD-PBE0's by 49%, HISS's by 41% and r²SCAN's by 27%. HSE06's changes between metals were off by 17% of the measured changes, within our bar of 50%. HSE06's gap of amorphous InGaZnO₄ is 21% under measured ones, and DD-PBE0's and HISS's are 8 to 9% over.", "cell": {"atoms": "Ga72 O108", "side_Å": 12.91, "film's_density_g/cm³": 5.26}, "site": "cell 6, site 110, an O that was chosen beside its cell's widest void", "cell's_gap_eV": {"r²SCAN": 2.29, "HSE06": 3.44, "DD-PBE0": 4.73, "HISS": 4.48, "HSE06, relaxed": 3.45}, "calculated_static_permittivity_in_the_correction": 11.1, "charges": [{"charge": "0", "starting_structures": "28", "it_is": "a triplet O₂ molecule", "bonds": ["O–O at 1.207 Å"], "its_anions": [{"atom": "O", "its_metals_(and_how_many_O_each_has)": "none", "Bader_charge_e": -0.01, "spin": 0.97}, {"atom": "O", "its_metals_(and_how_many_O_each_has)": "none", "Bader_charge_e": -0.06, "spin": 0.91}], "from_the_chosen_site_Å": 2.54, "film's_change": {"furthest_move": "O by 0.16 Å"}, "atoms_within_3.5_Å_xyz": "O 0.47 0.23 0.29; O -0.47 -0.23 -0.29; O -0.88 2.54 0.17; O 2.73 -0.41 -0.92; O 0.39 -0.69 2.81; Ga -1.33 1.84 1.87; O -2.12 0.16 2.07; O 0.76 -2.95 -0.26; O 0.47 -1.37 -2.73; Ga -0.48 -2.67 -1.62; O -1.92 -1.61 -2.11; Ga -0.92 -0.23 -3.28; Ga 3.13 1.31 -0.40", "its_own_atoms'_wavenumbers_cm⁻¹": [1582, 189, 179, 150, 103, 94], "formation_energy_eV": {"r²SCAN": 0.29, "HSE06": 0.64, "DD-PBE0": 0.61, "HISS": 0.54, "HSE06, relaxed": 0.66}, "to_add_for_a_free_energy_eV": {"against": "0.2 bar of O₂", "100 °C": 0.62, "250 °C": 0.85}}, {"charge": "−1", "starting_structures": "14", "it_is": "a superoxide ion", "bonds": ["O–O at 1.321 Å"], "its_anions": [{"atom": "O", "its_metals_(and_how_many_O_each_has)": "Ga at 2.11 Å (4 O)", "Bader_charge_e": -0.35, "spin": 0.5}, {"atom": "O", "its_metals_(and_how_many_O_each_has)": "Ga at 2.07 Å (4 O)", "Bader_charge_e": -0.45, "spin": 0.39}], "from_the_chosen_site_Å": 4.33, "film's_change": {"furthest_move": "O by 0.37 Å"}, "atoms_within_3.5_Å_xyz": "O -0.38 0.46 -0.30; O 0.38 -0.46 0.30; Ga 0.22 0.50 -2.32; Ga 2.34 -0.58 -0.36; O -1.98 -0.58 1.52; O 1.90 0.84 -1.57; O -0.58 -1.22 -2.37; Ga 0.04 -2.50 -1.08; O 1.73 1.99 1.04; Ga 0.16 2.92 0.72; O 1.91 -2.00 -1.48; O -1.63 2.55 0.84; O 2.51 -1.22 1.52; Ga -2.46 1.18 1.77; O 0.61 -3.20 0.63; Ga -2.94 -1.54 0.28; O -1.58 1.14 -2.71; Ga 1.17 -2.30 2.12; O -1.91 -2.81 -0.57; O 0.52 3.25 -1.06; O -3.28 -0.39 -1.12", "its_own_atoms'_wavenumbers_cm⁻¹": [1180, 470, 347, 244, 228, 186], "highest_filled_Kohn–Sham_level,_where_it's_over_the_valence_edge_and_lies_at_the_defect,_from_the_conduction_edge_eV": {"r²SCAN": -1.65, "HSE06": -2.95, "DD-PBE0": -4.28, "HISS": -4.08, "HSE06, relaxed": -2.85}, "formation_energy_eV": {"r²SCAN": -0.37, "HSE06": -0.23, "DD-PBE0": -0.82, "HISS": -0.82, "HSE06, relaxed": -0.28}, "of_which_the_images'_correction_in_r²SCAN_eV": 0.12, "to_add_for_a_free_energy_eV": {"against": "0.2 bar of O₂", "100 °C": 0.73}}, {"charge": "−2", "starting_structures": "49", "it_is": "a peroxide ion", "bonds": ["O–O at 1.469 Å"], "its_anions": [{"atom": "O", "its_metals_(and_how_many_O_each_has)": "Ga at 1.94 Å (3 O), Ga at 2.06 Å (4 O)", "Bader_charge_e": -0.72}, {"atom": "O", "its_metals_(and_how_many_O_each_has)": "Ga at 2.05 Å (5 O), Ga at 2.06 Å (4 O)", "Bader_charge_e": -0.71}], "from_the_chosen_site_Å": 4.35, "film's_change": {"furthest_move": "Ga by 1.00 Å", "move_over_0.5_Å": "1 Ga and 1 O", "bonds_broken": "1 Ga–O"}, "its_own_atoms'_wavenumbers_cm⁻¹": [888, 481, 448, 389, 366, 321], "highest_filled_Kohn–Sham_level,_where_it's_over_the_valence_edge_and_lies_at_the_defect,_from_the_conduction_edge_eV": {"r²SCAN": -1.63, "HSE06": -2.84, "DD-PBE0": -4.15, "HISS": -3.9, "HSE06, relaxed": -2.8}, "formation_energy_eV": {"r²SCAN": -1.1, "HSE06": -1.21, "DD-PBE0": -2.32, "HISS": -2.19, "HSE06, relaxed": -1.3}, "of_which_the_images'_correction_in_r²SCAN_eV": 0.5, "to_add_for_a_free_energy_eV": {"against": "0.2 bar of O₂", "100 °C": 0.79}}], "between_the_charges'_forms_in_r²SCAN_Å": {"0 and −1": 4.7, "0 and −2": 4.6, "−1 and −2": 0.1}, "levels_from_the_conduction_edge_eV": {"(0/−2)": {"r²SCAN": -0.69, "HSE06": -0.93, "DD-PBE0": -1.46, "HISS": -1.36, "HSE06, relaxed": -0.98}, "(0/−1)": {"r²SCAN": -0.66, "HSE06": -0.87, "DD-PBE0": -1.42, "HISS": -1.36, "HSE06, relaxed": -0.94}, "(−1/−2)": {"r²SCAN": -0.73, "HSE06": -0.98, "DD-PBE0": -1.5, "HISS": -1.37, "HSE06, relaxed": -1.02}}, "correlation_energy_U,_the_second_electron's_level_less_the_first's_eV": {"r²SCAN": -0.07, "HSE06": -0.11, "DD-PBE0": -0.08, "HISS": -0.01, "HSE06, relaxed": -0.07}, "stablest_of_these_charges_at_the_conduction_edge,_before_any_hop": {"r²SCAN": "−2", "HSE06": "−2", "DD-PBE0": "−2", "HISS": "−2", "HSE06, relaxed": "−2"}, "those_methods_agree_on_it": true, "note_on_the_runs": "A run of rough relaxations has up to four, with the time of all and the steps of the longest.", "run_times": ["rough r²SCAN relaxations of a search, in our DFT code, 8 runs (180 to 182 atoms): 62 to 2,951 s each on 8 vCPUs (AMD EPYC, Intel Xeon).", "rough r²SCAN relaxations of a search, in our DFT code, 30 runs (180 to 182 atoms): 61 to 2,273 s each on 4 vCPUs (AMD EPYC, Intel Xeon).", "relaxations with a learned potential, and not DFT, 2 runs (182 atoms): 9 s each on one shared H100.", "r²SCAN relaxation and single point, in our DFT code (182 atoms): 1,542 s on 16 vCPUs (Intel Xeon).", "single points in HSE06, DD-PBE0, HISS, with the search for lower states, in our DFT code, 3 runs (182 atoms): 41 to 148 s each on one H100.", "HSE06 relaxation and single point, in our DFT code, 3 runs (182 atoms): 27 to 57 s each on one H100.", "r²SCAN force constants by finite differences, in our DFT code, 4 runs (180 to 182 atoms): 405 to 1,030 s each on 8 vCPUs (AMD EPYC, Intel Xeon).", "r²SCAN relaxation and single point, in our DFT code, 3 runs (180 to 182 atoms): 245 to 591 s each on 8 vCPUs (AMD EPYC, Intel Xeon).", "the molecule O₂ in each method, in our DFT code (2 atoms): 46 s on one H200.", "single points in HSE06, DD-PBE0, HISS, with the search for lower states, in our DFT code (180 atoms): 54 s on one H200.", "HSE06 relaxation and single point, in our DFT code (180 atoms): 27 s on one H200.", "single points in r²SCAN, HSE06, DD-PBE0, HISS, with the search for lower states, in our DFT code (180 atoms): 147 s on one H200.", "single points in HSE06, with the search for lower states, in our DFT code (180 atoms): 38 s on one H200."]}